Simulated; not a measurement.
{"formula": "MgRh2Zn2", "space_group": "C2/m", "property": "electric field gradients and quadrupole couplings", "method": {"name": "r²SCAN", "program": "dft", "known_error": "In our tests on 74 crystals, 83 quadrupole couplings of various elements lay typically 10% from the measured ones, and within 25% four times in five, though small ones can be far off."}, "notes": ["The gradients are for atoms at rest. Vzz is the tensor's principal value of largest size. A coupling is the size of eQVzz/h, for the isotope's tabulated quadrupole moment Q (Stone, IAEA, INDC(NDS)-0833, 2021)."], "caution": "Some of these results are doubtful; see the notes after them.", "structure": {"cell": {"a": 8.341, "b": 4.017, "c": 5.942, "beta": 134.26}, "sites": [["Mg", "2a", 0, 0, 0], ["Rh", "4i", 0.4337, 0, 0.2234], ["Zn", "4i", 0.1943, 0, 0.622]], "relaxed_in": "r²SCAN", "starting_structure": "a calculated one from the Alexandria database"}, "values": {"sites": {"Mg": {"Vzz_1e21_V_per_m2": 1.69, "asymmetry": 0.71, "isotope": "25Mg", "quadrupole_coupling_size_MHz": 8.12, "highest_NQR_line_MHz": 2.25}, "Rh": {"Vzz_1e21_V_per_m2": 2.03, "asymmetry": 0.51}, "Zn": {"Vzz_1e21_V_per_m2": -1.82, "asymmetry": 0.83, "Vzz_axis": "at 18° to its shortest bond (to Zn)", "isotope": "67Zn", "quadrupole_coupling_size_MHz": 5.38, "highest_NQR_line_MHz": 1.46}}}, "ground_state": {"method": "r²SCAN", "program": "dft", "energy_above_hull_meV_per_atom": 93, "magnetic_order": "none"}, "notes_on_the_results": {"notes": ["At Mg and Rh, a coarser mesh of k-points may change the gradient by up to a quarter, or by 0.04 × 10²¹ V/m² where it is small.", "Where the asymmetry is near 1, Vzz's sign and axis say little."]}, "run_times": {"this_property": ["r²SCAN single point with electric field gradients, 2 runs (5 atoms): 13 s (2,560 k-points) and 27 s (5,625 k-points) on 16 vCPUs (Intel Xeon)."]}}